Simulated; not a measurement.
{"property": "capture of carriers at a defect's level", "host": "β-Si₃N₄", "formula": "Si3N4", "space_group": "P6_3/m", "defect": "Ge on a site of Si next to P on a site of Si", "symbol": "Ge_Si–P_Si", "level": "(+1/0)", "series": ["Capture at the levels of Ge_Si–P_Si in β-Si₃N₄", "Capture at the (+1/0) level of Ge_Si in β-Si₃N₄, alone and with a neighbouring defect", "Capture at the (+1/0) level of P_Si in β-Si₃N₄, alone and with a neighbouring defect"], "method": "Every value is calculated by DFT, and not measured, in our plane-wave PAW DFT code. Each is under its method's name: the screened hybrid HSE06; DD-r²SCAN, which is r²SCAN with a share of 1/ε∞ = 0.248 of unscreened exact exchange; the middle-range hybrid HISS; or plain r²SCAN, whose gap is too narrow. The cell has 168 sites, on r²SCAN's lattice, with one mean-value k-point and smooth cutoffs centred on 480 eV (HSE06 and HISS) and 510 eV (DD-r²SCAN and r²SCAN). Each charge's start came from a search of many sites, shapes and spins in r²SCAN and HSE06, on an earlier build. HSE06 relaxed those starts. To find two states that a downhill path joins, one charge's structure is then given the other charge and relaxed. Each method relaxed both states at those spins, and followed each along the line through the minima, with closed shells kept unpolarised. Lower electronic states were searched for at both minima's structures, and not at the other points. The points take a looser SCF tolerance than the default, which moved a test's energy by under 0.2 meV. Where the carrier leaves its orbital on the defect, the difference of the two curves is extended as a straight line. Levels have Kumagai and Oba's correction (Phys. Rev. B 89, 195205), and count from that method's own band edges. The ions beyond the cell are added, as a second vibration that a point charge displaces, to the relaxation energies, Huang–Rhys factors, light, barriers and cross-sections. Cross-sections follow Alkauskas, Yan and Van de Walle (Phys. Rev. B 90, 075202), on each method's anharmonic curves. All take HSE06's electron–phonon coupling with the bands within 26 meV of the edge, uncorrected for the cell's charge, and a point charge's Sommerfeld factor at HSE06's harmonic mean mass. That analysis is by our own code. There is no spin–orbit coupling, dispersion term, vibrational entropy or narrowing of the gap by vibrations.", "lab_check": {"result": "This kind missed most of the marks that were set before it was compared with measurements. Only its levels passed. The figures are HSE06's, mostly for Si, Ge and GaN, and no gate oxide or silicon nitride was checked.", "levels": "Passed in HSE06 and DD-r²SCAN, and missed in the other two. 55 of 57 were found, and missed by 0.13 eV on average (10% of the gap), and by up to 0.67. DD-r²SCAN's missed by 0.13, HISS's by 0.18 and r²SCAN's by 0.28. Differences within a host missed by 0.14 eV, which is 90% of their mean size, though those over 0.2 eV had the right sign in 93% of pairs. The only three in oxides (Ga₂O₃ and ZnO) were all about 0.4 eV too shallow (34 to 71% of their depth). HSE06's gaps of GaN and AlN are 8% too narrow, and the other hybrids' 5 to 16% too wide. Oxides' gaps may be further off.", "relaxation_energies": "Missed. 20 were too large by 0.17 eV on average (53% of the measured mean), as an offset and not a factor, and the other hybrids' were larger still. In GaN about 0.07 eV of that comes from how the measured ones are defined. Changes within a host were good to 28%, and those over 0.1 eV had the right sign in 96% of pairs. Ten phonon energies were 37% too low, largely as they leave out the ions beyond the cell.", "light": "Missed. All 16 energies were too low, by 0.45 eV on average (17%; DD-r²SCAN's missed by 12% and HISS's by 11%) and by up to 1.3 in ZnO, though changes over 0.2 eV within a host all had the right sign. Ten widths in GaN were within 11% on average, but their order was unreliable.", "cross_sections": "Missed badly. 30 of 44 got a value. The 16 that release under three times their relaxation energy were off by a median factor of 10, and by up to 10⁵. The other 14 were off by a median factor of about 6,000, and by up to 10¹⁰ or more, nearly all too low, as were all 7 at attractive centres.", "barriers": "Missed. The cross-sections' own had a value for only 11, which missed by 0.02 eV on average, or as much as their size. Of the 16 classical barriers on the curves, 8 were under 0.1 eV, and the rest were 0.12 to 2.3 eV. So a high barrier or a small cross-section here doesn't show that the real capture is slow."}, "known_error": "A random sample, of 69 levels of 25 defects, was repeated in HSE06 in a cell about twice as large, at one k-point. In gaps over 2 eV the levels moved by 0.3% of the gap on average, the relaxation energies by 1.5% of their mean and the barriers by 5% of theirs. In narrower gaps those were 1.3%, 7% and 27%, the last mostly in a few cases. Cross-sections typically moved under twofold, but at worst by over 10⁵ (in Ge). By the later, fuller set of those repeats, about one in nine distances between the minima, and one in seven Huang–Rhys factors, moved by 10% or more. Searching 26 crossings in all coordinates changed their barriers by about 20% of their mean, and lowered 5 by over 0.1 eV. In a small cell, VASP's HSE06 repeated 172 sums of the two relaxation energies to 0.3% of their mean in the wider gaps, and to 0.5% in the narrower. In one more it ended in another electronic state, and was 55% higher. A barrier that rests on an extended curve is rough. Searching 61 defects again, with three times the random moves, found a lower state at 7 of their 183 stable charges (4%).", "definitions": "Q is the mass-weighted distance along the straight line from the higher charge's minimum (x = 0) to the lower's (x = 1). A charge's relaxation energy is its energy at the other's structure above its own minimum. Its phonon energy is from the cell's curvature along Q about that minimum, and its Huang–Rhys factor counts the phonons in its relaxation. A barrier on the curves is the least classical energy at which the two states meet, with the carrier at its band's edge. Tunnelling or a crossing off the line can make a real activation energy far lower, and a repulsive centre's field adds to it. Marcus's is (released − λ)²/4λ, for the mean relaxation energy λ, where the two are within twofold. A capture is inverted if it releases more than the final charge's relaxation energy. Light's energies are vertical ones, between the level and that band's edge. They're given where they lie in the gap and both charges keep the carrier on the defect, and don't show that it glows. A width is at half height, for a Gaussian. It takes one vibration along the line for all those in the cell, and so is narrower than they would give wherever soft and stiff ones both take part. A cross-section is for direct capture by many phonons alone, into one final structure, and is the coefficient over √(3kT/m), with the density-of-states mass. It leaves out capture through excited or hydrogen-like states, other vibrations, Auger capture and light, so a real one can be far larger. The carrier is taken to be in its band, though many oxides trap holes by themselves. A host's atom between the sites, with an empty site beside it, has sometimes just swung aside by about 1 Å, with its bonds whole. A small v is a vacancy.", "notes_with_values_in_HSE06_unless_they_name_another_method": ["Some of these results are doubtful; see the notes after them."], "band_gap_eV": {"HSE06": 5.77, "DD-r²SCAN": 6.95, "HISS": 6.62, "r²SCAN": 4.99}, "level_above_valence_band_eV": {"HSE06": 4.59, "DD-r²SCAN": 5.19, "HISS": 5.27, "r²SCAN": 3.88}, "distance_between_the_minima_u½Å": {"HSE06": 2.49, "DD-r²SCAN": 2.48, "HISS": 2.45, "r²SCAN": 2.44}, "longest_move_of_an_atom_Å": {"HSE06": 0.22, "DD-r²SCAN": 0.23, "HISS": 0.23, "r²SCAN": 0.22}, "part_of_each_relaxation_energy_from_ions_beyond_the_cell_eV": 0.21, "states": [{"charge": 1, "net_spin_μB": 0, "structure_in_HSE06": "One P lies on a 4-fold site of Si, with 4 N at 1.64 to 1.66 Å. One Ge lies on a 4-fold site of Si, with 4 N at 1.80 to 1.87 Å. Those two atoms are 2.94 Å apart.", "relaxation_energy_eV": {"HSE06": 1.55, "DD-r²SCAN": 1.66, "HISS": 1.71, "r²SCAN": 1.49}, "phonon_energy_meV": {"HSE06": 44, "DD-r²SCAN": 46, "HISS": 47, "r²SCAN": 44}, "Huang_Rhys_factor": {"HSE06": 32.0, "DD-r²SCAN": 33.0, "HISS": 33.0, "r²SCAN": 31.0}}, {"charge": 0, "net_spin_μB": 1, "structure_in_HSE06": "One P lies on a 4-fold site of Si, with 4 N at 1.56 to 1.67 Å. One Ge lies on a 4-fold site of Si, with 4 N at 1.86 to 2.02 Å. Those two atoms are 3.07 Å apart.", "relaxation_energy_eV": {"HSE06": 1.03, "DD-r²SCAN": 1.2, "HISS": 1.19, "r²SCAN": 0.99}, "phonon_energy_meV": {"HSE06": 41, "DD-r²SCAN": 43, "HISS": 44, "r²SCAN": 40}, "Huang_Rhys_factor": {"HSE06": 22.0, "DD-r²SCAN": 25.0, "HISS": 24.0, "r²SCAN": 21.0}}], "electron_capture": {"reaction": "Ge_Si–P_Si(+1) + e⁻ → Ge_Si–P_Si(0)", "centre": "attractive", "energy_released_eV": {"HSE06": 1.18, "DD-r²SCAN": 1.77, "HISS": 1.36, "r²SCAN": 1.11}, "barrier_rests_on_an_extended_curve_in": "HSE06, DD-r²SCAN, HISS and r²SCAN", "barrier_on_the_curves_eV": {"HSE06": 0.01, "DD-r²SCAN": "0.1 to 0.2, by where the extension begins", "HISS": 0.0, "r²SCAN": 0.01}, "Marcus's_barrier_eV": {"HSE06": 0.0, "DD-r²SCAN": 0.02, "HISS": 0.0, "r²SCAN": 0.0}, "emitted_light_eV": {"HSE06": 0.15, "DD-r²SCAN": 0.56, "HISS": 0.17, "r²SCAN": 0.12}, "absorbed_light_that_frees_the_carrier_eV": {"HSE06": 2.73, "DD-r²SCAN": 3.43, "HISS": 3.07, "r²SCAN": 2.6}, "doubts_on_the_cross_section": "A value over 6.0e-14 cm² passes what s-wave scattering allows at 300 K, so it only shows that the capture is very fast.", "direct_multiphonon_cross_section_at_300_K_cm²": {"HSE06": 1.9e-12, "HISS": 1.9e-12, "r²SCAN": 2e-12}, "its_range_among_the_hybrids_in_decades": 0.0, "in_HSE06": {"coupling_eV_per_u½Å": 0.11, "coupling_taken_at": "Ge_Si–P_Si(0)", "Sommerfeld_factor_at_300_K": 14.0, "coefficient_at_300_K_cm³_per_s": 2.7e-05, "cross_section_cm²": {"150 K": 3.8e-12, "450 K": 1.3e-12}, "its_activation_energy_near_300_K_eV": -0.03}}, "hole_capture": {"reaction": "Ge_Si–P_Si(0) + h⁺ → Ge_Si–P_Si(+1)", "centre": "neutral", "energy_released_eV": {"HSE06": 4.59, "DD-r²SCAN": 5.19, "HISS": 5.27, "r²SCAN": 3.88}, "barrier_on_the_curves_eV": {"DD-r²SCAN": "over 2.5", "HISS": "over 2.5"}, "Marcus's_barrier_eV": {"HSE06": 2.11, "DD-r²SCAN": 2.46, "HISS": "over 2.5", "r²SCAN": 1.41}, "emitted_light_eV": {"HSE06": 3.04, "DD-r²SCAN": 3.52, "HISS": 3.56, "r²SCAN": 2.39}, "its_width_at_0_K_eV": {"HSE06": 0.68, "DD-r²SCAN": 0.7, "HISS": 0.72, "r²SCAN": 0.67}, "absorbed_light_that_frees_the_carrier_eV": {"HSE06": 5.62, "DD-r²SCAN": 6.39, "HISS": 6.46, "r²SCAN": 4.87}, "direct_multiphonon_cross_section_at_300_K_cm²": {"HSE06": "under 1e-24", "DD-r²SCAN": "under 1e-24", "HISS": "under 1e-24", "r²SCAN": 2.5e-23}, "in_HSE06": {"coupling_eV_per_u½Å": 0.027, "coupling_taken_at": "Ge_Si–P_Si(+1)", "Sommerfeld_factor_at_300_K": 1.0}}, "agreement_between_methods": {"the_level_lies": {"in the gap's upper half": "HSE06, DD-r²SCAN, HISS and r²SCAN"}, "the_lower_barrier_on_the_curves_is": {"the electron's": "HSE06, HISS and r²SCAN"}, "the_electron's_capture_is": {"inverted": "HSE06, DD-r²SCAN, HISS and r²SCAN"}, "the_hole's_capture_is": {"inverted": "HSE06, DD-r²SCAN, HISS and r²SCAN"}, "range_of_λ_among_the_hybrids_as_percent_of_its_mean": 11}, "atoms_in_HSE06": {"orbital_that_takes_the_carrier": "By Löwdin's projections at x = 0.5 and one k-point, which can make like atoms differ, it has 40% on Ge1 (mostly s), 12% on N1 (mostly s), 12% on N7 (mostly p) and 7% on P1 (mostly p), and 3% on the half of the atoms that is furthest from the defect.", "bonds_and_near_distances_that_change_most_Å_from_+1_to_0": ["N1–Ge1 1.869 → 2.022", "N6–Ge1 1.811 → 1.894", "N1–P1 1.643 → 1.565", "N7–Ge1 1.812 → 1.887", "N7–Si2 1.730 → 1.659", "N5–Ge1 1.802 → 1.860"], "columns": "atom | place at x = 0, in Å from the defect's middle | move to x = 1, in Å | moments at x = 0 and 1, in μB | Bader charges likewise", "nearest_atoms": ["P1 | -0.02 0.00 -1.47 | -0.02 0.00 -0.09 | 0.00 0.05 | 3.60 3.61", "Ge1 | 0.02 0.00 1.47 | 0.04 0.18 0.04 | 0.00 0.34 | 2.27 1.77", "N1 | -0.04 0.96 -0.14 | -0.07 0.03 -0.21 | 0.00 0.14 | -2.11 -2.19", "N2 | -0.05 0.92 -2.84 | -0.01 -0.02 -0.11 | 0.00 0.02 | -2.31 -2.33", "N3 | 1.31 -0.99 -1.44 | 0.00 0.00 -0.05 | 0.00 0.00 | -2.30 -2.31", "N4 | -1.36 -0.98 -1.45 | 0.01 -0.04 -0.04 | 0.00 0.00 | -2.31 -2.32", "N5 | 1.45 -1.09 1.45 | -0.01 0.03 0.02 | 0.00 0.03 | -2.15 -2.18", "N6 | -1.46 -1.05 1.47 | 0.05 0.04 0.01 | 0.00 0.01 | -2.17 -2.20", "N7 | -0.03 1.00 2.98 | -0.06 0.02 0.21 | 0.00 0.14 | -2.14 -2.20", "Si1 | 0.00 -0.02 -4.36 | -0.01 -0.02 -0.06 | 0.00 0.01 | 3.19 3.19", "Si2 | -0.01 0.01 4.40 | -0.01 -0.02 0.09 | 0.00 0.03 | 3.19 3.20"]}, "curves_in_HSE06": {"columns": "x | Q in u½Å | the cell's energy in eV above its own minimum, of Ge_Si–P_Si(+1) | of Ge_Si–P_Si(0). Brackets mark a point that the curve leaves out, as one charge's electrons are changing their state there or before it, and a dash one that wasn't obtained.", "points": ["-1.35 | -3.35 | 2.596 | –", "-0.99 | -2.46 | 1.398 | –", "-0.65 | -1.61 | 0.601 | –", "-0.32 | -0.79 | 0.143 | (1.157)", "0.00 | 0.00 | 0.000 | 0.825", "0.25 | 0.62 | 0.088 | 0.546", "0.50 | 1.24 | 0.347 | 0.272", "0.75 | 1.86 | 0.769 | 0.073", "1.00 | 2.49 | 1.346 | 0.000", "1.35 | 3.36 | 2.391 | 0.156", "1.69 | 4.19 | 3.615 | 0.603", "2.04 | 5.08 | 5.125 | 1.394", "2.43 | 6.03 | 6.939 | 2.587"]}, "host_crystal": {"primitive_cell_Å": ["0.0000 0.0000 -2.9061", "3.8027 -6.5865 0.0000", "-7.6055 0.0000 0.0000"], "supercell_matrix": [[0, 2, 1], [0, 1, -1], [-4, -1, 0]], "nearest_image_Å": 13.2, "means_over_directions_in_r²SCAN": {"optical_permittivity": 4.02, "static_permittivity": 7.75, "mean_longitudinal_optical_phonon_meV": 130}, "masses_of_one_band_and_valley_in_HSE06": {"electron": {"density_of_states": 0.71, "harmonic_mean": 0.47}, "hole": {"density_of_states": 1.0, "harmonic_mean": 0.96}}}, "notes_on_the_results": {"notes_with_values_in_HSE06_unless_they_name_another_method": ["Ge_Si–P_Si(0) is never the lowest charge (a negative U), by at least 0.65 eV: +1 and -1 are equal at 3.95 eV from the valence band's edge.", "In HISS the curves leave out one or more points at or between the minima, from where the energy or slope breaks from their trend, so barriers beyond that are less sure."]}, "run_times": ["HSE06 relaxation and search for lower electronic states in our DFT code, 3 runs (168 atoms): 20 to 30 s each on one H100.", "HSE06 in our DFT code: both charges' relaxations, the points of both curves, and the searches for lower electronic states (168 atoms): 196 s on one H100.", "HSE06 relaxation of the perfect supercell, and band edges in the primitive cell, in our DFT code (168 atoms): 27 s on one H200.", "HSE06 electron–phonon couplings with the band edges in our DFT code (168 atoms): 111 s on one H100.", "DD-r²SCAN in our DFT code: both charges' relaxations, the points of both curves, and the searches for lower electronic states (168 atoms): 150 s on one H100.", "DD-r²SCAN relaxation of the perfect supercell, and band edges in the primitive cell, in our DFT code (168 atoms): 17 s on one H200.", "HISS in our DFT code: both charges' relaxations, the points of both curves, and the searches for lower electronic states (168 atoms): 201 s on one H100.", "HISS relaxation of the perfect supercell, and band edges in the primitive cell, in our DFT code (168 atoms): 37 s on one H200.", "r²SCAN in our DFT code: both charges' relaxations, the points of both curves, and the searches for lower electronic states (168 atoms): 451 s on 32 vCPUs (Intel Xeon 6975P-C).", "r²SCAN relaxation of the perfect supercell, and band edges in the primitive cell, in our DFT code (168 atoms): 12 s on 32 vCPUs (AMD EPYC)."]}